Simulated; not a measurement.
{"formula": "PtAu14In", "space_group": "Amm2", "property": "orbital make-up of the electronic states", "method": {"name": "r²SCAN, with Löwdin's projections of the states", "program": "our DFT code", "known_error": "In our tests on 61 crystals, our DFT code and VASP agreed within 0.05 eV on a centre and 1 point on a share nine times in ten, but another choice of orbitals often changes a share by 10 to 60% of itself, and typically moves a centre by 0.1 eV, or by 0.3 for an early metal's d and 0.7 for a metal's p."}, "notes": ["Our DFT code projects the states on free atoms' orbitals, made orthogonal by Löwdin's method, and our own script averages over energy, so counts and shares are approximate.", "A shell's centre is the mean energy of the middle 80% of its filled states, over all its element's atoms, and its marks are the means around their 10% and 90% points. Its count includes its share of the bonds, so a formally empty shell has one too.", "Energies are from the Fermi level, and states are counted down to −12 eV, or −17 for In 5s and In 5p. A shell may have gaps between its marks, so its centre is a mean and needn't be a level. Weight in a distant band can pull a mark far out, and the centre too.", "Densities of states are of both spins, and are converged to about 5%, except beside narrow peaks and in dips. Those at the Fermi level are averaged over about 0.1 eV, so beside a steep edge they take in its tail.", "These states are calculated without spin–orbit coupling, which would split Au 5d, In 5p and Pt 5d."], "caution": "Some of these results are doubtful; see the notes after them.", "values": {"filled_shells": {"Pt 5d": {"electrons_per_atom": 9.2, "centre_eV": -2.77, "lower_mark_eV": -5.5, "upper_mark_eV": -1.3}, "Au 5d": {"electrons_per_atom": 9.8, "centre_eV": -4.42, "lower_mark_eV": -6.5, "upper_mark_eV": -2.4}, "In 5s": {"electrons_per_atom": 1.3, "centre_eV": -6.35, "lower_mark_eV": -9.3, "upper_mark_eV": -1.0}, "In 5p": {"electrons_per_atom": 2.4, "centre_eV": -4.63, "lower_mark_eV": -7.6, "upper_mark_eV": -0.8}}, "states_at_the_fermi_level_per_eV_per_atom": 0.29, "mean_states_per_eV_per_atom_in_ranges_from_the_fermi_level": {"−1.5 to 0 eV": 0.31, "−0.3 to 0 eV": 0.18, "0 to 0.3 eV": 0.34, "0 to 1.5 eV": 0.29}, "shares_at_the_fermi_level_percent": {"Au 5d": 26, "In 5p": 10, "Pt 5d": 7, "In 5s": 2, "the rest": 54}, "states_at_the_fermi_level_per_eV_per_atom_of_its_element": {"Pt 5d": 0.34, "Au 5d": 0.087, "In 5s": 0.097, "In 5p": 0.47}}, "structure": {"cell": {"a": 9.699, "b": 5.744, "c": 10.085}, "sites": [["Pt", "2a", 0, 0, 0], ["Au", "2b", 0.5, 0, 0.1641], ["Au", "2b", 0.5, 0, 0.6638], ["Au", "4c", 0.2491, 0, 0.8316], ["Au", "4c", 0.2528, 0, 0.3307], ["Au", "4d", 0, 0.2486, 0.2501], ["Au", "4e", 0.5, 0.2502, 0.4145], ["Au", "8f", 0.249, 0.2493, 0.0807], ["In", "2a", 0, 0, 0.4989]], "relaxed_in": "r²SCAN", "starting_structure": "a calculated one from the Alexandria database"}, "ground_state": {"method": "r²SCAN", "program": "our DFT code", "energy_above_hull_meV_per_atom": 32, "magnetic_order": "none"}, "notes_on_the_results": {"notes": ["Within 1.5 eV of the Fermi level the density of states, per eV and atom and averaged over about 0.1 eV, is highest (0.54) at the lower end of that range. Within 1.5 eV of the Fermi level it is lowest (0.16) at −0.20 eV.", "The rest of the states lies in shells that aren't named, such as most elements' outer s, or in no orbital, as between the atoms. At the Fermi level it is so large that the named shells are a poor description. Most metals' empty p shells aren't projected on, so their neighbours' counts and shares take in part of that weight."]}, "run_times": {"this_property": ["Our DFT code, r²SCAN single point with density of states (16 atoms, 196 k-points, 1,183-point k-mesh for the density of states): 3.3 min on 16 vCPUs (Intel Xeon)."]}}